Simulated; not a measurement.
{"formula": "MgZrAg2", "space_group": "Fm-3m", "property": "Bader charges", "method": {"name": "r²SCAN, with Bader's analysis of the density", "program": "our DFT code", "known_error": "In our tests on over 100 crystals, our DFT code's and VASP's mean charges of an element differed by 0.01 e in the median, and by about 0.3 e at most, in perchlorates, where our DFT code's match a calculation with all the electrons."}, "notes": ["A Bader charge is not an oxidation state: in a salt it's usually smaller, and in an alloy it also counts how the atoms share the space.", "Our own script averages the atoms' charges, and gives any maximum of the density on a bond between two like atoms of a non-metal or metalloid to those atoms.", "Electrons between the atoms, as in an electride, count as an atom's unless the density has a maximum there."], "structure": {"cell": {"a": 6.718}, "sites": [["Mg", "4a", 0, 0, 0], ["Zr", "4b", 0.5, 0.5, 0.5], ["Ag", "8c", 0.25, 0.25, 0.25]], "relaxed_in": "r²SCAN", "starting_structure": "a calculated one from the Alexandria database"}, "values": {"mean_charges_e": {"Mg": 1.55, "Zr": 1.46, "Ag": -1.51}, "mean_basin_volumes_Å3": {"Mg": 6.2, "Zr": 16.0, "Ag": 26.8}}, "ground_state": {"method": "r²SCAN", "program": "our DFT code", "energy_above_hull_meV_per_atom": 37, "magnetic_order": "none"}, "run_times": {"this_property": ["Our DFT code, r²SCAN single point with Bader charges (4 atoms, 14×14×14 k-mesh): 13 s on 4 vCPUs (AMD EPYC)."]}}